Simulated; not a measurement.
{"formula": "La2ZnPdO6", "space_group": "P2_1/c", "property": "point defect", "of": {"defect": "interstitial O"}, "method": {"name": "HSE06 supercell at one k-point, with the atoms held where r²SCAN left them after a search in PBEsol, and corrected for its size", "program": "VASP 6.6.1, with our DFT code for the band gap and the permittivities, and pydefect 0.10.1 for the correction"}, "notes": ["Charges from 0 to −2 were calculated, in a supercell of 80 atoms whose images lie 11.2 Å apart. There, at one mean-value k-point, away from Γ, VASP relaxed nine defect structures with PBEsol, and then, with r²SCAN, the best at each charge that the defect held. A relaxation stops, often at its first step in the second functional, once it is predicted to gain under 4 meV more in the first or 8 meV in the second, and that gain is counted. One that runs out of steps may have up to 50 meV left. The size correction (after Kumagai and Oba) uses a static permittivity of 22 to 23 by axis.", "Only its likeliest places were calculated, so a lower one may have been missed. Only the nearest neighbours are listed, so longer bonds may be left out.", "In such a compound of Pd, HSE06's gap may be too wide as well as too narrow, and the levels' depths err with it.", "The remaining notes are on the crystal's structure and ground state.", "The gap of an oxide of Zn, Cd, In or tetravalent Sn in r²SCAN is often half the real one."], "caution": "Some of these results are doubtful; see the notes after them.", "values": {"host_band_gap_eV": 2.94, "stable_charges": [0], "further_charges_may_be_stable": true, "transition_levels": []}, "structure": {"cell": {"a": 5.583, "b": 5.652, "c": 9.673, "beta": 125.22}, "sites": [["La", "4e", 0.2594, 0.0451, 0.7496], ["Zn", "2a", 0, 0, 0], ["Pd", "2d", 0.5, 0, 0.5], ["O", "4e", 0.169, 0.0186, 0.253], ["O", "4e", 0.2573, 0.7064, 0.0448], ["O", "4e", 0.3409, 0.213, 0.0456]], "relaxed_in": "r²SCAN", "starting_structure": "a calculated one from the Alexandria database"}, "ground_state": {"method": "r²SCAN", "program": "our DFT code", "energy_above_hull_meV_per_atom": 0, "magnetic_order": "none"}, "notes_on_the_results": {"notes": ["VASP then ran HSE06 on three of the defect's structures and on the perfect cell, with the atoms held. Those are the states that were stable in r²SCAN or might become so, and the hybrid hasn't tested any other charge. The valence-band top is the perfect cell's highest level, moved by r²SCAN's step from its k-point to the true top, and the gap of 2.9 eV is HSE06's by our DFT code.", "The defect is neutral at every Fermi level, with no level found in the gap. No positive state was found to be stable in the gap. No negative state was found to be stable in the gap (though the crossing (0/−2) lies only 0.04 eV inside the conduction band).", "Counting from the valence-band top, the study from r²SCAN's energies, in the same gap, has (0/−2) at 2.91 eV.", "At a charge of 0, it has 1 O at 1.43 Å.", "At a charge of 0, HSE06 leaves a force of 1.3 eV/Å, net of any in the perfect cell, on an atom, so that state might gain up to some tenths of an eV by relaxing.", "No run was made at a positive charge, since the search stops where PBEsol shows no level of the defect's own for more holes, so such a state isn't ruled out. Not every starting structure settled in the search for a distortion that traps a hole at a charge of −2, so a lower state at a charge of −1 may have been missed."], "on_the_method": {"known_error": "This sort of defect wasn't checked systematically, but donors' levels deeper than 0.1 eV were 0.3 eV from measured ones on average, and anion vacancies' 0.5 eV."}}, "run_times": {"this_property": ["Our DFT code, r²SCAN single point (20 atoms, 36 k-points): 16 s on 4 vCPUs (Intel Xeon).", "Our DFT code, HSE06 single point (20 atoms, 32 k-points): 1.9 min on 16 vCPUs (Intel Xeon).", "Our DFT code, r²SCAN single point with band energies (20 atoms, 72 k-points, bands at 4 k-points): 24 s on 4 vCPUs (Intel Xeon).", "Our DFT code, r²SCAN DFPT Γ-point phonons, permittivity and Born charges with their ground state (20 atoms, 75 k-points, further k-points of its own for the field's response): 82 s on 16 vCPUs (Intel Xeon).", "pydefect, finite-size charge corrections, 17 runs: 1 to 3 s each on 4 vCPUs (AMD EPYC), summing to 35 s.", "Its runs, timed or not, include those on the perfect crystal, and the semilocal search for the defect's structures."]}}